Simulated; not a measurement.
{"formula": "Cs3MoCl6", "space_group": "P-31c", "property": "electric field gradients and quadrupole couplings", "method": {"name": "r²SCAN+U+rVV10 (U = 2.7 eV on Mo)", "program": "dft", "known_error": "In our tests on 74 crystals, none a known magnet or with a U, 83 quadrupole couplings lay typically 10% from the measured ones, but small ones can be far off, and in four salts with nearly degenerate d orbitals Fe's Mössbauer splittings were mostly 1.6 to 3 times too large."}, "notes": ["The gradients are for atoms at rest. Vzz is the tensor's principal value of largest size. A coupling is the size of eQVzz/h, for the isotope's tabulated quadrupole moment Q (Stone, IAEA, INDC(NDS)-0833, 2021). A site's number counts its element's sites in the structure's order.", "The gradients are those of the magnetic state, whose order, uneven filling of the orbitals or slight distortion can give a site a gradient or an asymmetry that the structure's symmetry forbids. Where it makes a site's atoms differ, the largest is given. An NQR line leaves out the hyperfine field of that order, which would split it.", "The remaining notes are on the crystal's structure and ground state.", "r²SCAN+U+rVV10 can choose the wrong magnetic order, or give one to a crystal that really has none."], "caution": "The crystal's structure or ground state is in some doubt; see the notes after the results.", "values": {"sites": {"Cs1": {"Vzz_1e21_V_per_m2": 7.04, "asymmetry": 0.0, "isotope": "133Cs", "quadrupole_coupling_size_MHz": 0.584, "highest_NQR_line_MHz": 0.125}, "Cs2": {"Vzz_1e21_V_per_m2": 1.43, "asymmetry": 0.0, "isotope": "133Cs", "quadrupole_coupling_size_MHz": 0.119, "highest_NQR_line_MHz": 0.025}, "Mo": {"Vzz_1e21_V_per_m2": 0.063, "asymmetry": 0.0, "isotope": "95Mo", "quadrupole_coupling_size_MHz": 0.033, "highest_NQR_line_MHz": 0.01}, "Cl": {"Vzz_1e21_V_per_m2": 10.6, "asymmetry": 0.07, "Vzz_axis": "towards a neighbouring Mo", "isotope": "35Cl", "quadrupole_coupling_size_MHz": 20.9, "highest_NQR_line_MHz": 10.4}}}, "structure": {"cell": {"a": 8.258, "c": 13.38}, "sites": [["Cs", "2a", 0, 0, 0.25], ["Cs", "4f", "1/3", "2/3", 0.567], ["Mo", "2c", "1/3", "2/3", 0.25], ["Cl", "12i", 0.0919, 0.4175, 0.1424]], "relaxed_in": "r²SCAN+U+rVV10 (U = 2.7 eV on Mo)", "starting_structure": "a guess, made by putting other elements into another crystal's structure, and relaxing or resizing it with learned potentials"}, "ground_state": {"method": "r²SCAN+U+rVV10", "program": "dft", "energy_above_hull_meV_per_atom": 56, "magnetic_order": "ferromagnetic", "kind_of_order_is_decided_in_this_method": false}, "notes_on_the_results": {"notes": ["Among the atoms of Cl, Vzz lies along 6 different directions.", "By Löwdin's projections, Cl's p orbital along the axis of Vzz holds 1.72 electrons, and the two across it 1.88 each on average. These counts move charge from anions to cations, so they compare only between sites with like neighbours, and to about 0.03 electron. In our tests an imbalance of under 0.2 electron followed the gradient poorly.", "The remaining notes are on the crystal's structure and ground state.", "The magnetic order is undecided, since the lowest states are too close to rank with confidence. The spins lie 8.2 Å or more apart and hardly couple, so they would be paramagnetic at all but the lowest temperatures.", "The gap depends on the order: in r²SCAN+U+rVV10 and on the same k-points, another state, with opposed spins and no net moment, has a gap that is 0.10 eV wider.", "The gap in r²SCAN+U+rVV10 may be too narrow, but a U on Mo or W can also open a gap in a crystal that is really a metal."]}, "run_times": {"this_property": ["r²SCAN+U+rVV10 single point with electric field gradients (20 atoms, 75 k-points, spin-polarised): 50 s on 16 vCPUs (Intel Xeon).", "r²SCAN+U+rVV10 single point (20 atoms, 75 k-points, spin-polarised): 46 s on 16 vCPUs (AMD EPYC).", "Together these used 26 vCPU-minutes."]}}